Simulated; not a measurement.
{"formula": "Cu3Ag3Zn2", "space_group": "Amm2", "property": "Bader charges", "method": {"name": "r²SCAN, with Bader's analysis of the density", "program": "our DFT code", "known_error": "In our tests on over 100 crystals, our DFT code's and VASP's mean charges of an element differed by 0.01 e in the median, and by about 0.3 e at most, in perchlorates, where our DFT code's match a calculation with all the electrons."}, "notes": ["A Bader charge is not an oxidation state: in a salt it's usually smaller, and in an alloy it also counts how the atoms share the space.", "Our own script averages the atoms' charges, and gives any maximum of the density on a bond between two like atoms of a non-metal or metalloid to those atoms.", "Electrons between the atoms, as in an electride, count as an atom's unless the density has a maximum there."], "values": {"mean_charges_e": {"Cu": -0.01, "Ag": -0.19, "Zn": 0.3}, "mean_basin_volumes_Å3": {"Cu": 13.2, "Ag": 16.4, "Zn": 12.8}}, "structure": {"cell": {"a": 4.437, "b": 5.488, "c": 9.388}, "sites": [["Cu", "2a", 0, 0, 0], ["Cu", "4e", 0.5, 0.2395, 0.0795], ["Ag", "2b", 0.5, 0, 0.3404], ["Ag", "4d", 0, 0.2466, 0.7455], ["Zn", "2a", 0, 0, 0.5038], ["Zn", "2b", 0.5, 0, 0.842]], "relaxed_in": "r²SCAN", "starting_structure": "a calculated one from the Open Quantum Materials Database"}, "ground_state": {"method": "r²SCAN", "program": "our DFT code", "energy_above_hull_meV_per_atom": 99, "magnetic_order": "none"}, "run_times": {"this_property": ["Our DFT code, r²SCAN single point with Bader charges (8 atoms, 768 k-points): 63 s on 4 vCPUs (Intel Xeon)."]}}